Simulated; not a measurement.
{"formula": "NbCr2", "space_group": "Fd-3m", "property": "relaxed structure and ground state", "method": {"name": "r²SCAN0", "program": "dft", "in_general": "The crystal is relaxed with density functional theory in a plane-wave PAW code, using r²SCAN0, a hybrid of r²SCAN with a quarter of exact exchange, with spin. DFT starts from a learned potential's guess (PET-MAD or PET-OMat) where that lies near the starting structure, and from the starting structure too where the guess goes far. A few collinear magnetic orders are tried wherever a moment survives, and the relaxation keeps the starting symmetry unless such an order lowers it. All this is at 0 K, for perfectly ordered crystals, without zero-point energy, spin–orbit coupling, a Hubbard U or long-range dispersion forces. Here r²SCAN relaxes each crystal first and searches its magnetic orders. r²SCAN0 then relaxes it again on a coarser k-mesh, and its energy is corrected to the usual mesh by the change that r²SCAN shows between the two. In HSE06, where we tested it, that leaves an error of about 2 meV per atom in an insulator, and up to 20 in a metal. Where both functionals give a crystal no moments and a gap of over 0.15 eV, and r²SCAN shows that the coarser mesh displaces its structure, that is corrected in the same way."}, "notes": ["r²SCAN0 began from r²SCAN's result, and ran on a coarser k-mesh. Its energy is corrected to the usual mesh by the change that r²SCAN shows between the two, which in a metal leaves it uncertain by 5 to 20 meV per atom."], "caution": "Some of these results are doubtful; see the notes after them.", "values": {"volume_Å3_per_atom": 16.18, "density_g_per_cm3": 6.73, "formation_energy_eV_per_atom": 0.771, "band_gap_eV": 0.0, "magnetic_order": "ferrimagnetic", "net_spin_moment_μB_per_formula_unit": 3.86, "largest_atomic_spin_moment_μB": 2.84}, "structure": {"origin_choice": 2, "cell": {"a": 7.296}, "sites": [["Nb", "8a", 0.125, 0.125, 0.125], ["Cr", "16d", 0.5, 0.5, 0.5]], "relaxed_in": "r²SCAN0", "starting_structure": "a measured one from the Crystallography Open Database", "before_relaxation": {"space_group": "Fd-3m", "origin_choice": 2, "cell": {"a": 6.974}, "sites": [["Nb", "8a", 0.125, 0.125, 0.125], ["Cr", "16d", 0.5, 0.5, 0.5]]}}, "measured": ["Measured at an unlisted temperature: a = 6.974 Å (Izvestiya Akademii Nauk SSSR, Neorganicheskie Materialy 1, 2205, 1965; COD 1524739). The relaxed volume is 14.5% larger."], "notes_on_the_results": {"notes": ["Relaxed NbCr₂: space group Fd-3m, 6 atoms in the primitive cell, 16.18 Å³ per atom, 6.73 g/cm³", "Neighbours: Nb has 12 Cr at 3.02 Å and 4 Nb at 3.16 Å. Cr has 6 Cr at 2.58 Å and 6 Nb at 3.02 Å [icosahedron].", "Formation energy: 0.771 eV per atom, from bcc Nb (space group Im-3m) and antiferromagnetic bcc Cr (space group Im-3m).", "Magnetism: ferrimagnetic, with a net moment of 3.86 μB per formula unit (μ₀M = 0.926 T). Spins are parallel out to 2.58 Å, and opposed in all of the Cr–Nb pairs at 3.02 Å and in none of the Nb–Nb pairs at 3.16 Å. The moments within atomic spheres, whose radii are about 0.4 of each atom's shortest bond and so grow with it, are Nb −1.62, Cr 2.84 μB. r²SCAN gives smaller moments or none. These came from a start with parallel high spins in r²SCAN0, which ended 70 meV per atom below its run from r²SCAN's state, before any atom moved. Opposed spins of that size weren't tried, so they may lie lower.", "The d or f electrons can settle in several states. Started with a U on them, they end 67 meV per atom lower than from the usual start, before r²SCAN0 moves any atom, and that state is given. The U itself isn't in the result. In a magnetic alloy or element, r²SCAN0 has several states of the d orbitals, and one of lower symmetry may lie below this one. In our tests in HSE06 one did in four of eight such metals, by 0.04 to 0.21 eV per atom.", "r²SCAN had relaxed the crystal to 13.77 Å³ per atom.", "Band gap (r²SCAN0): none, so it is a metal."], "on_the_method": {"caveats": ["The U itself isn't in the result. In a magnetic alloy or element, r²SCAN0 has several states of the d orbitals, and one of lower symmetry may lie below this one. In our tests in HSE06 one did in four of eight such metals, by 0.04 to 0.21 eV per atom."]}}, "run_times": {"this_calculation": ["r²SCAN single point, 23 runs: from 2 s (6 atoms, 432 k-points, light settings) to 3.6 min (6 atoms, 1,024 k-points, spin-polarised) on 4 vCPUs, summing to 15 min.", "r²SCAN relaxation (6 atoms, 8×8×8 k-mesh, 4 steps): 9 s on 4 vCPUs (AMD EPYC).", "r²SCAN relaxation, 4 runs (12 atoms, spin-polarised): from 43 s (242 k-points, 8 steps) to 91 s (192 k-points, 10 steps) on 16 vCPUs (AMD EPYC), summing to 4.6 min.", "r²SCAN0 single point, 3 runs (6 atoms, 5×5×5 k-mesh): from 12 s to 1.9 min (spin-polarised) on 16 vCPUs, summing to 3.1 min.", "r²SCAN0 relaxation (6 atoms, 5×5×5 k-mesh, spin-polarised, 5 steps): 3.0 min on 16 vCPUs (AMD EPYC).", "Together these used 3.9 vCPU-hours."]}}